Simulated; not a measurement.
{"formula": "FrVTe2", "space_group": "C2/c", "property": "relaxed structure and formation energy", "method": {"name": "r²SCAN+rVV10", "program": "dft", "known_error": "On compounds with a large volume per atom in our tests, it missed measured formation enthalpies by 0.06 eV per atom and volumes by 1.7% on average."}, "notes": ["DFT took every step of the relaxation. No distortion of lower symmetry was looked for, except any that an order of spins or orbitals brings, so the crystal may be unstable against one.", "The values with spin–orbit coupling rest on a further run, with no atom moved and the spins started along c. All the others leave it out.", "The hull is built from a list of measured and predicted phases of these elements, in the same method. Most of those were relaxed by a learned potential and then loosely by DFT, which in a few left the potential's cell as it was.", "The formation energy is relative to bcc Fr (a calculated form, as the solid has never been made), bcc V and trigonal Te.", "Our list of phases has no other structure of this formula, so none was compared.", "Nearly all the compounds of Fr from which the hull is built are copies of like elements' compounds, so a missing competing phase is likelier than usual.", "Francium has no stable isotope, so this crystal is radioactive.", "r²SCAN+rVV10 can choose the wrong magnetic order, or give one to a crystal that really has none."], "caution": "Some of these results are doubtful; see the notes after them.", "values": {"formation_energy_eV_per_atom": -0.793, "energy_above_hull_meV_per_atom": 47, "band_gap_eV": 0.07, "gap_is_direct": false, "least_direct_gap_eV": 0.18, "density_g_per_cm3": 5.41, "volume_Å3_per_atom": 40.61, "magnetic_order": "ferromagnetic", "kind_of_order_is_decided_in_this_method": false, "net_moment_μB_per_formula_unit": 2.0, "formation_energy_with_spin_orbit_eV_per_atom": -0.79, "band_gap_with_spin_orbit_eV": 0.06, "dimensions_of_bonding": 3, "is_polar": false, "nearest_neighbours_Å": {"V–Te": 2.6, "Fr–Te": 3.95}, "neighbours": {"Fr": "8 Te at 3.95 to 4.15 Å", "V": "4 Te (2 at 2.60 and 2 at 2.64 Å) and 2 V at 3.21 Å [VTe₄ tetrahedron, angles 105 to 115°]", "Te": "2 V at 2.60 and 2.64 Å (75° apart) and 4 Fr at 3.95 to 4.15 Å"}, "lowest_mixture_of_other_formulas": [{"formula": "Fr3VTe4", "space_group": "Pnma", "share_of_atoms": 0.667, "formation_energy_eV_per_atom": -0.943, "structure_is_by_analogy": true}, {"formula": "VTe", "space_group": "P6_3/mmc", "share_of_atoms": 0.333, "formation_energy_eV_per_atom": -0.633, "structure_is_from": "the Materials Project"}], "energy_above_that_mixture_meV_per_atom": 47}, "structure": {"cell": {"a": 8.114, "b": 13.666, "c": 6.408, "beta": 113.88}, "sites": [["Fr", "4e", 0, 0.1413, 0.25], ["V", "4e", 0, 0.4955, 0.25], ["Te", "8f", 0.1905, 0.3887, 0.0937]], "relaxed_in": "r²SCAN+rVV10", "before_relaxation": {"source": "a guess, made by putting other elements into another crystal's structure, with its cell estimated from like compounds, by learned potentials and a fit to DFT's volumes", "space_group": "C2/c", "cell": {"a": 8.282, "b": 13.835, "c": 6.483, "beta": 112.94}, "sites": [["Fr", "4e", 0, 0.1464, 0.25], ["V", "4e", 0, 0.5015, 0.25], ["Te", "8f", 0.1968, 0.3942, 0.1011]]}}, "notes_on_the_results": {"notes": ["Through its 4 Te, V shares edges with 2 V. That count leaves out Fr.", "The relaxed crystal is itself among the listed phases, one built by analogy with a form of CsVTe₂.", "The magnetic order is undecided, since the lowest states are too close to rank with confidence.", "The gap depends on the order: in r²SCAN+rVV10 and on the same k-points, another state, with opposed spins and no net moment, has a gap of 0.26 eV.", "The band gap is indirect, from a point near k = (0.21, 0.04, 0.4) to a point near k = (0.19, 0, −0.34). At their nearest, the two edges' k-points lie 0.28 Å⁻¹ apart. Both edges of the gap belong to the majority spin. The least direct gap within one spin lies at a point near k = (0.21, 0.01, −0.52). Here k is in the reciprocal axes of the conventional cell.", "Spin–orbit coupling changes the gap by at most a third, and on average narrows the direct gaps by under a third of the least one, so the bands are taken not to be inverted by it.", "Calculated moments can open a gap as narrow as this crystal's in one that is really a metal, as r²SCAN's do in TaSe₂, though a real gap may also be wider."]}, "run_times": {"relaxation_and_ground_state": ["r²SCAN+rVV10 single point, 2 runs (8 atoms): 43 s (105 k-points, light settings) and 8.5 min (30 k-points, spin-polarised) on 4 vCPUs.", "r²SCAN+rVV10 single point, 15 runs (spin-polarised): from 16 s (8 atoms, 105 k-points, light settings) to 4.0 min (32 atoms, 40 k-points, light settings) on 16 vCPUs, summing to 20 min.", "r²SCAN+rVV10 relaxation, with its SCF unconverged (8 atoms, 120 k-points, spin-polarised): 3.8 min on 16 vCPUs (Intel Xeon).", "r²SCAN+rVV10 relaxation, 8 runs (spin-polarised): from 89 s (8 atoms, 288 k-points, 2 steps) to 1.8 h (16 atoms, 144 k-points, 11 steps) on 16 vCPUs, summing to 3.1 h.", "r²SCAN+rVV10 single point with band energies, 4 runs (8 atoms, spin-polarised): from 61 s (288 k-points, bands at 37 k-points) to 2.5 min (288 k-points, bands at 210 k-points) on 16 vCPUs, summing to 6.1 min.", "r²SCAN+rVV10+SOC single point with band energies, 2 runs (8 atoms, 96 k-points): 8.6 min (bands at 21 k-points) and 16 min (with a search for the band edges over many further k-points) on 16 vCPUs (Intel Xeon).", "Together these used 65 vCPU-hours."]}}